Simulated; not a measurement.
{"formula": "AgBiSe2", "space_group": "P-3m1", "property": "Bader charges", "method": {"name": "r²SCAN+rVV10, with Bader's analysis of the density", "program": "our DFT code", "known_error": "In our tests on over 100 crystals, our DFT code's and VASP's mean charges of an element differed by 0.01 e in the median, and by about 0.3 e at most, in perchlorates, where our DFT code's match a calculation with all the electrons."}, "notes": ["A Bader charge is not an oxidation state: in a salt it's usually smaller, and in an alloy it also counts how the atoms share the space.", "Our own script averages the atoms' charges, and gives any maximum of the density on a bond between two like atoms of a non-metal or metalloid to those atoms.", "The values leave out spin–orbit coupling.", "The remaining notes are on the crystal's structure and ground state.", "A crystal with this formula and space group has been made, but this one began from another, predicted structure, and needn't have the same arrangement of atoms.", "r²SCAN+rVV10 puts Cu's and Ag's filled d levels too high, so such a compound's gap is typically 0.6 to 1.1 eV too narrow, and can close.", "With spin–orbit coupling a gap in r²SCAN+rVV10 is usually too narrow, so it needn't be nearer the real one than the gap without."], "values": {"mean_charges_e": {"Ag": 0.4, "Bi": 1.09, "Se": -0.74}, "mean_basin_volumes_Å3": {"Ag": 19.3, "Bi": 23.4, "Se": 28.2}}, "structure": {"cell": {"a": 4.105, "c": 6.785}, "sites": [["Ag", "1a", 0, 0, 0], ["Bi", "1b", 0, 0, 0.5], ["Se", "2d", "1/3", "2/3", 0.2376]], "relaxed_in": "r²SCAN+rVV10", "starting_structure": "a calculated one from the Alexandria database"}, "ground_state": {"method": "r²SCAN+rVV10", "program": "our DFT code", "energy_above_hull_meV_per_atom": 27, "magnetic_order": "none"}, "notes_on_the_results": {"notes": ["The remaining notes are on the crystal's structure and ground state.", "The crystal lies 27 meV per atom above another structure of this formula, one from the Materials Project in space group R-3m."]}, "run_times": {"this_property": ["Our DFT code, r²SCAN+rVV10 single point with Bader charges (4 atoms, 450 k-points): 13 s on 4 vCPUs (AMD EPYC)."]}}